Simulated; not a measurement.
{"formula": "TaNbNiP", "space_group": "P2_1/m", "property": "orbital make-up of the electronic states", "method": {"name": "r²SCAN, with Löwdin's projections of the states", "program": "our DFT code", "known_error": "In our tests on 61 crystals, our DFT code and VASP agreed within 0.05 eV on a centre and 1 point on a share nine times in ten, but another choice of orbitals often changes a share by 10 to 60% of itself, and typically moves a centre by 0.1 eV, or by 0.3 for an early metal's d and 0.7 for a metal's p."}, "notes": ["Our DFT code projects the states on free atoms' orbitals, made orthogonal by Löwdin's method, and our own script averages over energy, so counts and shares are approximate.", "A shell's centre is the mean energy of the middle 80% of its filled states, over all its element's atoms, and its marks are the means around their 10% and 90% points. Its count includes its share of the bonds, so a formally empty shell has one too.", "Energies are from the Fermi level, and states are counted down to −12 eV, or −17 for Ta 5d, Nb 4d and P 3p. A shell may have gaps between its marks, so its centre is a mean and needn't be a level. Weight in a distant band can pull a mark far out, and the centre too.", "Densities of states are of both spins, and are converged to about 5%, except beside narrow peaks and in dips. Those at the Fermi level are averaged over about 0.1 eV, so beside a steep edge they take in its tail.", "The rest of the states lies in shells that aren't named, such as most elements' outer s, or in no orbital, as between the atoms. Most metals' empty p shells aren't projected on, so their neighbours' counts and shares take in part of that weight.", "These states are calculated without spin–orbit coupling, which would split Ta 5d."], "values": {"filled_shells": {"Ta 5d": {"electrons_per_atom": 4.1, "centre_eV": -2.76, "lower_mark_eV": -6.4, "upper_mark_eV": -0.6}, "Nb 4d": {"electrons_per_atom": 4.4, "centre_eV": -2.8, "lower_mark_eV": -6.7, "upper_mark_eV": -0.7}, "Ni 3d": {"electrons_per_atom": 8.7, "centre_eV": -2.71, "lower_mark_eV": -4.5, "upper_mark_eV": -1.0}, "P 3p": {"electrons_per_atom": 3.7, "centre_eV": -5.32, "lower_mark_eV": -7.2, "upper_mark_eV": -1.9}}, "states_at_the_fermi_level_per_eV_per_atom": 0.48, "mean_states_per_eV_per_atom_in_ranges_from_the_fermi_level": {"−1.5 to 0 eV": 0.72, "−0.3 to 0 eV": 0.5, "0 to 0.3 eV": 0.48, "0 to 1.5 eV": 0.47}, "shares_at_the_fermi_level_percent": {"Nb 4d": 32, "Ta 5d": 31, "Ni 3d": 28, "P 3p": 3, "the rest": 6}, "states_at_the_fermi_level_per_eV_per_atom_of_its_element": {"Ta 5d": 0.6, "Nb 4d": 0.61, "Ni 3d": 0.53, "P 3p": 0.059}}, "structure": {"cell": {"a": 4.994, "b": 3.494, "c": 7.003, "beta": 110.05}, "sites": [["Ta", "2e", 0.1963, 0.25, 0.4243], ["Nb", "2e", 0.1905, 0.25, 0.9255], ["Ni", "2e", 0.641, 0.25, 0.2863], ["P", "2e", 0.6395, 0.25, 0.7844]], "relaxed_in": "r²SCAN", "starting_structure": "a calculated one from the Open Quantum Materials Database"}, "ground_state": {"method": "r²SCAN", "program": "our DFT code", "energy_above_hull_meV_per_atom": 15, "magnetic_order": "none"}, "notes_on_the_results": {"notes": ["Within 1.5 eV of the Fermi level the density of states, per eV and atom and averaged over about 0.1 eV, is highest (1.07) at −1.30 eV. Within 1.5 eV of the Fermi level it is lowest (0.28) at +0.60 eV."]}, "run_times": {"this_property": ["Our DFT code, r²SCAN single point with density of states (8 atoms, 480 k-points, 2,660-point k-mesh for the density of states): 33 s on 16 vCPUs (AMD EPYC)."]}}